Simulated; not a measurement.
{"material": "amorphous SiO₂/largely crystalline HfO₂ with an oxide layer of 75% Ge and 25% Mg", "family": "dipole layers between amorphous silica and largely crystalline hafnia", "design": {"dopant": "Mg", "codopant": "Ge", "share": 75}, "added_cations_1e14_per_cm2": {"Ge": 5.44, "Mg": 1.81}, "method": "Learned potentials made this structure. NEP89 quenched the two films, and PET-MAD relaxed them, and then, with every mass set to 25 u, melted the middle of the stack at 5000 K, held it at 3200 K for 4.5 ps, cooled it to 1400 K in 9 ps and then to 100 K, and relaxed it. r²SCAN at 500 eV (PAW, Γ point, dipole correction) then relaxed it for up to 12 steps, towards 0.12 eV/Å. Atoms tagged 0 stayed where the potentials put them, and those tagged 2 moved as one body. The undoped stacks' and crystalline oxides' values were calculated beforehand in the DFT code, with the same PAW files. A threshold shift is the vacuum step of a blank, which is the same stack with a layer of HfO₂, less this stack's.", "check_against_measurements": "This method missed its check: for six elements, differences between mean shifts were 0.32 V off, where 0.25 was allowed and predicting no change gives 0.44. That supports a large change's direction, and not its size. The other quantities are unchecked. No measured shift was compared for Ge.", "limits": "There is no silicon channel, gate metal or fixed charge, and the layer was put at the interface by hand. The potentials have no explicit long-range electrostatics. PET-MAD's energies favour large dipoles more than r²SCAN's do, so it probably exaggerates differences between layers. The slab's free faces can set its gap. The melt's height is fixed by an assumed volume for each oxide, which the added thickness mostly repeats.", "note": "This is one small glass. Its step scatters from glass to glass by 0.6 to 1.2 V, depending on the layer, so only the mean of many is a prediction. A state's shares are as the DFT code divides it among the atoms, and another division would give other shares.", "zero_of_the_shifts": "The blank only adds HfO₂ to HfO₂, which should shift nothing, yet its vacuum step lies 0.26 ± 0.05 V from that of the stack with no layer, for an unknown cause. So the zero of these shifts is unsure by about that much, and those from the blank were mostly more negative than the measured ones. This layer's mean shift is negative from the blank and positive from the stack with no layer, so the calculation doesn't show which way it moves a threshold.", "threshold_shift_of_all_cells_V": {"mean": -0.193, "standard_error": 0.07, "cells": 127, "mean_from_the_stack_with_no_layer": 0.063}, "r2SCAN": {"vacuum_step_hafnia_less_silica_eV": -1.283, "slab_gap_eV": 4.384, "highest_filled_state_shares": {"O": 0.96, "Si": 0.0, "Hf": 0.04, "Mg": 0.0, "Ge": 0.0}, "lowest_empty_state_shares": {"O": 0.6, "Si": 0.03, "Hf": 0.1, "Mg": 0.03, "Ge": 0.25}, "threshold_shift_V": -0.413, "largest_force_left_eV_per_angstrom": 0.078, "dopants": {"Ge": {"effective_coordination_number": 4.21, "oxygen_bond_angstrom": 1.768, "share_of_its_oxygens_on_Si": 0.14, "share_of_its_oxygens_on_Hf": 0.68}, "Mg": {"effective_coordination_number": 3.75, "oxygen_bond_angstrom": 2.007, "share_of_its_oxygens_on_Si": 0.14, "share_of_its_oxygens_on_Hf": 0.57}}, "Si_O_Si_bridges": 46, "oxygens_on_one_Si": 4, "O_O_bonds": 0}, "structure_from_the_learned_potentials": {"cell_angstrom": [10.5, 10.5, 29.0], "elements": "O O O O O Si Si O O O O O O O Si O O Si O O O Si Si Si Si O O Si O O O Si O Si O O O O O O O Si O O O Si O Si O O Si Si O O Si O Si O O Si Si O O O Si O Si O O Si O Si O O O O Hf Hf O Hf Hf O O O O O O O O Hf O O Hf Hf O Hf O Hf Hf O O O Hf O Hf Hf O Hf O Hf O O O O Hf O Hf Hf O Hf O Hf O Hf O O O O O O O O O O O O O O O Hf Hf Hf O O Mg O Ge O Ge O O O O O Ge O O O O O O Ge Mg O Ge Ge", "tags": "0001000011000001111000010111010011111001001001101011111011010011100111102112122122111112222121222111112112221121221212221112111222121122212121121111111111111111111111", "positions_angstrom": [[8.595, 2.858, 5.25], [7.49, 2.323, 7.56], [4.572, 2.184, 7.844], [4.982, 5.893, 11.414], [8.938, 7.068, 8.501], [7.246, 3.088, 6.151], [4.482, 1.883, 6.255], [7.182, 4.684, 6.433], [7.825, 3.529, 11.819], [5.024, 0.005, 9.317], [0.291, 10.341, 7.914], [3.583, 8.041, 5.798], [9.866, 8.601, 6.208], [5.073, 6.066, 6.362], [10.054, 2.414, 5.852], [10.292, 4.787, 11.618], [2.276, 5.949, 11.94], [5.039, 1.632, 9.31], [3.909, 2.125, 10.356], [5.875, 2.416, 5.571], [7.478, 7.368, 6.4], [3.532, 6.531, 6.402], [8.811, 2.454, 8.482], [5.347, 7.46, 11.123], [6.568, 6.095, 6.936], [8.953, 3.714, 9.472], [2.682, 10.04, 10.504], [3.99, 2.282, 11.963], [2.935, 6.519, 7.922], [3.369, 4.701, 9.887], [10.207, 0.818, 5.514], [3.209, 9.513, 6.386], [2.79, 7.012, 14.613], [10.149, 9.007, 11.743], [0.671, 10.226, 12.137], [2.92, 1.223, 12.559], [9.02, 1.144, 9.398], [2.65, 5.409, 5.588], [6.499, 6.269, 8.558], [6.455, 2.096, 10.012], [4.184, 0.282, 6.01], [2.167, 3.931, 6.129], [1.064, 5.91, 9.647], [8.343, 9.506, 8.027], [10.048, 2.59, 7.462], [7.67, 6.806, 9.55], [5.539, 2.117, 12.437], [9.527, 10.202, 8.924], [8.192, 5.836, 10.69], [0.786, 3.398, 5.426], [3.57, 5.099, 11.434], [2.277, 10.319, 12.045], [9.804, 9.269, 10.182], [4.258, 8.062, 10.083], [0.786, 6.052, 11.256], [2.064, 4.099, 7.764], [3.776, 9.472, 9.457], [2.729, 9.174, 13.076], [1.741, 9.798, 5.79], [8.857, 4.403, 10.929], [8.673, 8.107, 7.232], [3.147, 9.31, 7.988], [0.2, 7.477, 11.731], [7.896, 1.021, 12.13], [8.094, 10.457, 13.343], [3.262, 2.797, 5.724], [2.335, 5.307, 8.834], [6.804, 7.835, 10.5], [5.186, 8.045, 12.628], [6.933, 2.184, 11.591], [8.85, 0.565, 14.664], [0.245, 10.005, 6.324], [3.982, 2.718, 23.684], [4.664, 9.755, 20.068], [4.792, 7.955, 17.895], [1.54, 2.717, 23.744], [9.002, 0.868, 19.544], [2.69, 4.466, 23.318], [9.19, 7.966, 21.73], [9.202, 4.268, 19.562], [0.101, 6.216, 22.22], [9.231, 9.721, 23.68], [0.927, 4.601, 15.027], [10.072, 6.178, 19.996], [3.582, 3.79, 12.377], [2.14, 8.328, 18.901], [7.949, 2.688, 20.093], [9.23, 2.72, 23.682], [6.789, 2.718, 23.737], [2.689, 0.966, 23.317], [6.47, 0.969, 21.919], [5.113, 6.185, 20.103], [7.936, 4.468, 23.311], [3.858, 4.601, 19.522], [1.54, 9.714, 23.743], [0.103, 2.718, 22.214], [9.192, 0.974, 21.726], [4.54, 2.554, 16.27], [1.19, 2.265, 18.0], [7.87, 9.801, 19.826], [10.297, 8.141, 18.136], [6.434, 6.774, 16.002], [2.689, 7.965, 23.32], [1.318, 6.655, 16.54], [1.172, 6.457, 18.588], [5.351, 6.218, 22.21], [6.465, 4.469, 21.92], [7.936, 7.967, 23.312], [4.528, 8.787, 15.248], [6.677, 4.896, 16.455], [3.942, 0.969, 21.732], [4.939, 1.438, 17.957], [6.789, 6.219, 23.735], [3.982, 9.721, 23.689], [8.912, 8.17, 19.62], [3.941, 7.972, 21.733], [3.962, 7.85, 19.646], [7.939, 0.969, 23.309], [1.218, 0.967, 21.928], [0.105, 9.716, 22.213], [0.063, 4.664, 17.893], [6.566, 2.696, 18.605], [10.356, 0.455, 17.773], [5.352, 2.718, 22.211], [2.521, 6.139, 20.05], [2.838, 5.302, 17.817], [7.893, 1.343, 17.951], [1.216, 4.469, 21.932], [1.542, 6.216, 23.75], [3.985, 6.218, 23.686], [10.489, 9.777, 20.045], [6.79, 9.719, 23.738], [7.543, 7.428, 18.429], [2.657, 2.894, 19.342], [9.187, 4.474, 21.727], [3.938, 4.472, 21.73], [9.231, 6.217, 23.691], [10.46, 2.632, 19.723], [1.218, 7.962, 21.931], [3.858, 1.089, 19.608], [5.351, 9.719, 22.214], [2.681, 5.087, 15.856], [6.617, 10.004, 13.785], [6.467, 7.969, 21.921], [10.285, 10.147, 15.633], [8.526, 4.753, 15.627], [3.907, 8.146, 13.786], [5.133, 2.739, 20.136], [0.993, 9.591, 18.32], [0.076, 8.524, 14.551], [6.742, 9.614, 16.583], [2.165, 0.526, 18.624], [4.578, 4.461, 15.42], [10.146, 2.571, 16.476], [6.383, 7.996, 17.248], [5.21, 4.17, 17.927], [8.841, 9.198, 12.656], [4.733, 1.002, 15.132], [2.538, 2.95, 16.551], [6.621, 2.815, 16.246], [7.728, 4.458, 18.225], [5.697, 10.073, 15.242], [8.323, 1.805, 16.114], [1.536, 9.485, 16.474], [10.114, 4.295, 16.106], [1.399, 7.999, 15.456]]}, "structure_after_r2SCAN": {"cell_angstrom": [10.5, 10.5, 29.0], "elements": "O O O O O Si Si O O O O O O O Si O O Si O O O Si Si Si Si O O Si O O O Si O Si O O O O O O O Si O O O Si O Si O O Si Si O O Si O Si O O Si Si O O O Si O Si O O Si O Si O O O O Hf Hf O Hf Hf O O O O O O O O Hf O O Hf Hf O Hf O Hf Hf O O O Hf O Hf Hf O Hf O Hf O O O O Hf O Hf Hf O Hf O Hf O Hf O O O O O O O O O O O O O O O Hf Hf Hf O O Mg O Ge O Ge O O O O O Ge O O O O O O Ge Mg O Ge Ge", "tags": "0001000011000001111000010111010011111001001001101011111011010011100111102112122122111112222121222111112112221121221212221112111222121122212121121111111111111111111111", "positions_angstrom": [[8.595, 2.858, 5.25], [7.49, 2.323, 7.56], [4.572, 2.184, 7.844], [4.999, 5.949, 11.428], [8.938, 7.068, 8.501], [7.246, 3.088, 6.151], [4.482, 1.883, 6.255], [7.182, 4.684, 6.433], [7.838, 3.521, 11.819], [5.064, 0.007, 9.285], [0.291, 10.341, 7.914], [3.583, 8.041, 5.798], [9.866, 8.601, 6.208], [5.073, 6.066, 6.362], [10.054, 2.414, 5.852], [10.297, 4.782, 11.616], [2.286, 5.918, 11.943], [5.08, 1.633, 9.302], [3.964, 2.143, 10.351], [5.875, 2.416, 5.571], [7.478, 7.368, 6.4], [3.532, 6.531, 6.402], [8.811, 2.454, 8.482], [5.4, 7.503, 11.126], [6.568, 6.095, 6.936], [8.955, 3.717, 9.468], [2.731, 10.092, 10.49], [4.053, 2.29, 11.957], [2.935, 6.519, 7.922], [3.402, 4.732, 9.877], [10.207, 0.818, 5.514], [3.209, 9.513, 6.386], [2.998, 7.055, 14.613], [10.219, 9.006, 11.74], [0.762, 10.198, 12.145], [2.953, 1.266, 12.558], [9.022, 1.145, 9.395], [2.65, 5.409, 5.588], [6.499, 6.269, 8.558], [6.506, 2.064, 10.016], [4.184, 0.282, 6.01], [2.167, 3.931, 6.129], [1.065, 5.891, 9.65], [8.343, 9.506, 8.027], [10.048, 2.59, 7.462], [7.678, 6.8, 9.543], [5.592, 2.057, 12.432], [9.527, 10.202, 8.924], [8.181, 5.822, 10.684], [0.786, 3.398, 5.426], [3.608, 5.123, 11.425], [2.361, 10.336, 12.044], [9.835, 9.289, 10.191], [4.293, 8.098, 10.103], [0.803, 6.036, 11.26], [2.064, 4.099, 7.764], [3.805, 9.492, 9.445], [2.904, 9.213, 13.049], [1.741, 9.798, 5.79], [8.862, 4.4, 10.928], [8.673, 8.107, 7.232], [3.147, 9.31, 7.988], [0.24, 7.47, 11.718], [7.996, 1.028, 12.165], [8.251, 10.483, 13.392], [3.262, 2.797, 5.724], [2.335, 5.307, 8.834], [6.847, 7.86, 10.472], [5.343, 8.102, 12.63], [6.99, 2.146, 11.597], [9.058, 0.604, 14.68], [0.245, 10.005, 6.324], [4.282, 2.752, 23.737], [4.96, 9.788, 20.114], [5.07, 7.963, 17.94], [1.841, 2.752, 23.797], [9.301, 0.903, 19.594], [2.99, 4.501, 23.372], [9.49, 8.001, 21.783], [9.492, 4.302, 19.612], [0.402, 6.25, 22.273], [9.531, 9.756, 23.733], [1.203, 4.633, 15.074], [10.364, 6.211, 20.044], [3.695, 3.812, 12.36], [2.431, 8.359, 18.956], [8.248, 2.727, 20.158], [9.53, 2.755, 23.736], [7.089, 2.753, 23.79], [2.989, 1.001, 23.371], [6.77, 1.003, 21.972], [5.409, 6.218, 20.151], [8.236, 4.502, 23.364], [4.153, 4.636, 19.571], [1.84, 9.749, 23.796], [0.403, 2.753, 22.267], [9.493, 1.009, 21.779], [4.802, 2.615, 16.348], [1.474, 2.302, 18.061], [8.182, 9.84, 19.884], [10.587, 8.18, 18.183], [6.718, 6.825, 16.039], [2.989, 8.0, 23.373], [1.583, 6.692, 16.595], [1.467, 6.494, 18.647], [5.651, 6.253, 22.263], [6.766, 4.503, 21.973], [8.237, 8.002, 23.365], [4.686, 8.853, 15.278], [6.956, 4.938, 16.499], [4.242, 1.003, 21.785], [5.231, 1.488, 18.012], [7.09, 6.254, 23.789], [4.283, 9.755, 23.743], [9.216, 8.204, 19.67], [4.241, 8.007, 21.786], [4.254, 7.888, 19.7], [8.239, 1.003, 23.363], [1.518, 1.002, 21.981], [0.405, 9.75, 22.266], [0.358, 4.665, 17.942], [6.869, 2.742, 18.666], [10.652, 0.496, 17.829], [5.652, 2.753, 22.264], [2.808, 6.17, 20.11], [3.128, 5.353, 17.873], [8.193, 1.398, 17.995], [1.516, 4.504, 21.986], [1.842, 6.25, 23.804], [4.285, 6.253, 23.74], [10.788, 9.813, 20.092], [7.09, 9.754, 23.791], [7.837, 7.487, 18.473], [2.959, 2.926, 19.391], [9.487, 4.509, 21.78], [4.238, 4.507, 21.783], [9.531, 6.252, 23.744], [10.758, 2.669, 19.776], [1.518, 7.997, 21.984], [4.157, 1.122, 19.656], [5.651, 9.754, 22.267], [2.949, 5.14, 15.916], [6.79, 10.028, 13.868], [6.767, 8.004, 21.974], [10.552, 10.242, 15.655], [8.814, 4.77, 15.696], [4.086, 8.216, 13.804], [5.435, 2.768, 20.192], [1.29, 9.624, 18.354], [0.301, 8.588, 14.606], [6.943, 9.661, 16.648], [2.462, 0.562, 18.679], [4.85, 4.52, 15.492], [10.436, 2.572, 16.504], [6.661, 8.028, 17.297], [5.5, 4.205, 17.985], [8.953, 9.203, 12.702], [4.941, 1.059, 15.205], [2.807, 3.02, 16.618], [6.884, 2.865, 16.29], [8.016, 4.5, 18.284], [5.877, 10.113, 15.324], [8.58, 1.865, 16.145], [1.805, 9.519, 16.514], [10.405, 4.306, 16.16], [1.618, 8.034, 15.503]]}, "run_times": ["melt and quench of 2 cells with the learned potential PET-MAD, 64 runs (166 atoms): 1,960 to 6,501 s each on 4 vCPUs (AMD EPYC, Intel Xeon).", "r²SCAN relaxation, 128 runs (166 atoms): 92 to 930 s each on 16 vCPUs (AMD EPYC, Intel Xeon).", "HSE06 single point, 4 runs (166 atoms): 463 to 975 s each on 16 vCPUs (AMD EPYC, Intel Xeon)."]}